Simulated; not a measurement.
{"formula": "Ca3Ge3Si", "space_group": "C2/m", "property": "electric field gradients and quadrupole couplings", "method": {"name": "r²SCAN", "program": "dft", "known_error": "In our tests on 74 crystals, 83 quadrupole couplings of various elements lay typically 10% from the measured ones, and within 25% four times in five, though small ones can be far off."}, "notes": ["The gradients are for atoms at rest. Vzz is the tensor's principal value of largest size. A coupling is the size of eQVzz/h, for the isotope's tabulated quadrupole moment Q (Stone, IAEA, INDC(NDS)-0833, 2021). A site's number counts its element's sites in the structure's order."], "caution": "Some of these results are doubtful; see the notes after them.", "structure": {"cell": {"a": 10.946, "b": 4.539, "c": 13.704, "beta": 108.89}, "sites": [["Ca", "4i", 0.0145, 0, 0.3802], ["Ca", "4i", 0.1052, 0, 0.9219], ["Ca", "4i", 0.2323, 0, 0.2284], ["Ge", "4i", 0.3261, 0, 0.4571], ["Ge", "4i", 0.3939, 0, 0.9242], ["Ge", "4i", 0.4821, 0, 0.7704], ["Si", "4i", 0.2712, 0, 0.6204]], "relaxed_in": "r²SCAN", "starting_structure": "a calculated one from the Alexandria database"}, "values": {"sites": {"Ca1": {"Vzz_1e21_V_per_m2": -1.16, "asymmetry": 0.36, "Vzz_axis": "along its bonds to Ge and Si", "isotope": "43Ca", "quadrupole_coupling_size_MHz": 1.15, "highest_NQR_line_MHz": 0.243}, "Ca2": {"Vzz_1e21_V_per_m2": -0.64, "asymmetry": 0.65, "Vzz_axis": "at 51° to its shortest bond (to Ge)", "isotope": "43Ca", "quadrupole_coupling_size_MHz": 0.629, "highest_NQR_line_MHz": 0.129}, "Ca3": {"Vzz_1e21_V_per_m2": -0.7, "asymmetry": 0.55, "Vzz_axis": "towards a neighbouring Ge", "isotope": "43Ca", "quadrupole_coupling_size_MHz": 0.691, "highest_NQR_line_MHz": 0.144}, "Ge1": {"Vzz_1e21_V_per_m2": -8.34, "asymmetry": 0.87, "isotope": "73Ge", "quadrupole_coupling_size_MHz": 39.5, "highest_NQR_line_MHz": 6.17}, "Ge2": {"Vzz_1e21_V_per_m2": -10.4, "asymmetry": 0.62, "isotope": "73Ge", "quadrupole_coupling_size_MHz": 49.1, "highest_NQR_line_MHz": 7.92}, "Ge3": {"Vzz_1e21_V_per_m2": -11.7, "asymmetry": 0.38, "isotope": "73Ge", "quadrupole_coupling_size_MHz": 55.5, "highest_NQR_line_MHz": 9.14}, "Si": {"Vzz_1e21_V_per_m2": -2.54, "asymmetry": 0.26}}}, "ground_state": {"method": "r²SCAN", "program": "dft", "energy_above_hull_meV_per_atom": 86, "magnetic_order": "none"}, "notes_on_the_results": {"notes": ["At Ge1, Ge2, Ge3 and Si, a coarser mesh of k-points may change the gradient by up to a quarter, or by 0.04 × 10²¹ V/m² where it is small.", "Where the asymmetry is near 1, Vzz's sign and axis say little."]}, "run_times": {"this_property": ["r²SCAN single point with electric field gradients, 2 runs (14 atoms): 12 s (288 k-points) and 20 s (588 k-points) on 16 vCPUs (AMD EPYC)."]}}